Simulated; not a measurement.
{"formula": "C16H12N6S4Zn", "space_group": "P-1", "property": "orbital make-up of the electronic states", "method": {"name": "r²SCAN+rVV10, with Löwdin's projections of the states", "program": "our DFT code", "known_error": "In our tests on 61 crystals, our DFT code and VASP agreed within 0.05 eV on a centre and 1 point on a share nine times in ten, but another choice of orbitals often changes a share by 10 to 60% of itself, and typically moves a centre by 0.1 eV, or by 0.3 for an early metal's d and 0.7 for a metal's p."}, "notes": ["Our DFT code projects the states on free atoms' orbitals, made orthogonal by Löwdin's method, and our own script averages over energy, so counts and shares are approximate.", "A shell's centre is the mean energy of the middle 80% of its filled states, over all its element's atoms, and its marks are the means around their 10% and 90% points. Its count includes its share of the bonds, so a formally empty shell has one too.", "In our tests against measurement (in arXiv:1505.05245 and arXiv:2007.11150), r²SCAN put the d states of Zn and Cd 1.6 to 3.2 eV too high.", "Energies are from the valence-band top, and states are counted down to −12 eV, or −17 for Zn 3d. A shell may have gaps between its marks, so its centre is a mean and needn't be a level. Weight in a distant band can pull a mark far out, and the centre too.", "The shares of the highest filled and the lowest empty state are means over any states that are degenerate with them. Those within 0.3 eV can differ, since a flatter band nearby can outweigh that state.", "The rest of the states lies in shells that aren't named, such as most elements' outer s, or in no orbital, as between the atoms. Most metals' empty p shells aren't projected on, so their neighbours' counts and shares take in part of that weight.", "The remaining notes are on the crystal's structure and ground state.", "In a crystal of molecules, the gap in r²SCAN+rVV10 was typically 35 to 45% narrower than by G₀W₀ in our tests."], "caution": "Some of these results are doubtful; see the notes after them.", "values": {"filled_shells": {"Zn 3d": {"electrons_per_atom": 9.9, "centre_eV": -5.83, "lower_mark_eV": -7.6, "upper_mark_eV": -3.7}, "C 2p": {"electrons_per_atom": 2.6, "centre_eV": -5.16, "lower_mark_eV": -9.7, "upper_mark_eV": -1.4}, "N 2p": {"electrons_per_atom": 3.9, "centre_eV": -5.26, "lower_mark_eV": -9.8, "upper_mark_eV": -1.0}, "H 1s": {"electrons_per_atom": 0.6, "centre_eV": -6.78, "lower_mark_eV": -10.5, "upper_mark_eV": -3.6}, "S 3p": {"electrons_per_atom": 4.0, "centre_eV": -2.96, "lower_mark_eV": -6.7, "upper_mark_eV": -0.7}}, "shares_within_0.3_eV_of_the_valence_band_top_percent": {"C 2p": 51, "N 2p": 27, "S 3p": 20, "the rest": 1}, "shares_within_0.3_eV_of_the_conduction_band_bottom_percent": {"C 2p": 67, "N 2p": 12, "S 3p": 9, "H 1s": 1, "the rest": 11}, "shares_of_the_highest_filled_state_percent": {"C 2p": 54, "S 3p": 23, "N 2p": 22, "the rest": 1}, "shares_of_the_lowest_empty_state_percent": {"C 2p": 65, "N 2p": 13, "S 3p": 8, "H 1s": 2, "the rest": 12}}, "structure": {"cell": {"a": 8.296, "b": 9.254, "c": 13.162, "alpha": 99.26, "beta": 107.78, "gamma": 94.11}, "sites": [["Zn", "2i", 0.1774, 0.2168, 0.2568], ["C", "2i", -0.001, 0.1424, 0.8176], ["C", "2i", 0.0445, 0.6889, 0.6098], ["C", "2i", 0.0771, 0.2871, 0.8391], ["C", "2i", 0.0786, 0.0447, 0.8806], ["C", "2i", 0.0932, 0.697, 0.5175], ["C", "2i", 0.1246, 0.8354, 0.9435], ["C", "2i", 0.1365, 0.6146, 0.6877], ["C", "2i", 0.1543, 0.1786, 0.4724], ["C", "2i", 0.2317, 0.6326, 0.5013], ["C", "2i", 0.2317, 0.3353, 0.9223], ["C", "2i", 0.2344, 0.0948, 0.9645], ["C", "2i", 0.275, 0.5499, 0.672], ["C", "2i", 0.2957, 0.5202, 0.2148], ["C", "2i", 0.312, 0.2392, 0.9867], ["C", "2i", 0.3223, 0.5584, 0.5799], ["C", "2i", 0.5042, 0.0709, 0.2838], ["N", "2i", 0.0194, 0.8965, 0.8698], ["N", "2i", 0.0947, 0.2386, 0.3857], ["N", "2i", 0.1017, 0.6948, 0.9542], ["N", "2i", 0.2274, 0.4082, 0.223], ["N", "2i", 0.2899, 0.106, 0.4913], ["N", "2i", 0.3785, 0.1172, 0.292], ["H", "2i", -0.0161, 0.6378, 0.915], ["H", "2i", 0.0161, 0.3636, 0.7899], ["H", "2i", 0.1225, 0.8936, 0.2461], ["H", "2i", 0.1008, 0.6076, 0.7595], ["H", "2i", 0.1724, 0.6679, 0.0249], ["H", "2i", 0.2676, 0.6395, 0.4294], ["H", "2i", 0.2909, 0.4483, 0.9369], ["H", "2i", 0.3286, 0.0667, 0.5614], ["H", "2i", 0.3461, 0.4898, 0.7315], ["H", "2i", 0.3558, 0.0982, 0.4377], ["H", "2i", 0.4319, 0.2756, 0.0519], ["H", "2i", 0.431, 0.5065, 0.5698], ["S", "2i", 0.0413, 0.2018, 0.5645], ["S", "2i", 0.3068, 0.9506, 0.0284], ["S", "2i", 0.3289, 0.9969, 0.7283], ["S", "2i", 0.3884, 0.6736, 0.2048]], "relaxed_in": "r²SCAN+rVV10", "starting_structure": "a measured one from the Crystallography Open Database"}, "ground_state": {"method": "r²SCAN+rVV10", "program": "our DFT code", "energy_above_hull_meV_per_atom": 187, "magnetic_order": "none"}, "notes_on_the_results": {"notes": ["What a shell has below the lowest energy that is counted, as in the 2s bands of N, O and F, is left out, so its count can be short. That limit may run through a band here, so the marks and centres of H 1s may depend on it.", "The remaining notes are on the crystal's structure and ground state.", "Its volume ends 6% smaller than in the measured structure from which it began. The calculation leaves out thermal and zero-point expansion."]}, "run_times": {"this_property": ["Our DFT code, r²SCAN+rVV10 single point with density of states (78 atoms, 36 k-points, 210-point k-mesh for the density of states): 9.1 min on 16 vCPUs (Intel Xeon)."]}}